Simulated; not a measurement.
{"formula": "CuVO3", "space_group": "R-3", "property": "Seebeck coefficient against doping and temperature", "of": {"carriers": "electrons"}, "method": {"name": "Boltzmann equation at a constant relaxation time, on r²SCAN's bands with spin–orbit coupling", "program": "The DFT code and BoltzTraP2 26.3.1", "known_error": "In our tests on 18 doped crystals with gaps under 1 eV in r²SCAN, it missed 76 measured coefficients by 24 μV/K in the median, and nine in ten by under 100."}, "notes": ["BoltzTraP2 interpolated the bands from 296 k-points that symmetry leaves distinct, and misses further points near the edges by about 1 meV.", "Each mass is that of one parabolic band with as many electrons and the same conductivity or Seebeck coefficient. Those are of the electrons alone, and count the undoped crystal's own among them.", "The values without an axis are for grains of all orientations side by side.", "While one sign of carrier conducts, the coefficient depends on how the relaxation time changes with energy, and not on its length. The second set of values has scattering in proportion to the density of states, which in doped crystals missed measurements by more, nearly always falling short, and sometimes had the wrong sign.", "Doping only moves the Fermi level in the static crystal's bands, which is crude at 10²¹ per cm³. Phonon drag and polarons are left out, and whether the crystal can be so doped or so heated isn't calculated.", "The remaining notes are on the crystal's structure and ground state.", "r²SCAN puts Cu's and Ag's filled d levels too high, so such a compound's gap is typically 0.8 to 1.5 eV too narrow, and can close."], "caution": "Some of these results are doubtful; see the notes after them.", "structure": {"cell": {"a": 4.929, "c": 14.057}, "sites": [["Cu", "6c", 0, 0, 0.1415], ["V", "6c", 0, 0, 0.3552], ["O", "18f", 0.0078, 0.37, 0.9237]], "relaxed_in": "r²SCAN", "starting_structure": "a calculated one from the Materials Project"}, "values": {"net_doping_per_cm3": [1e+18, 1e+19, 1e+20, 1e+21], "seebeck_coefficient_microvolt_per_K": {"300 K": [-746, -548, -351, -168], "600 K": [-251, -548, -436, -242], "900 K": [-110, -142, -330, -280]}, "seebeck_coefficient_with_scattering_by_density_of_states_microvolt_per_K": {"300 K": [-677, -479, -283, -102], "600 K": [-406, -534, -381, -190], "900 K": [-221, -243, -351, -250]}, "seebeck_coefficient_by_axis_microvolt_per_K": {"a": {"300 K": [-747, -548, -352, -167], "600 K": [-304, -558, -433, -239], "900 K": [-146, -175, -343, -277]}, "c": {"300 K": [-744, -546, -350, -172], "600 K": [-38, -499, -448, -257], "900 K": [20, -15, -271, -295]}}, "conductivity_over_relaxation_time_1e18_per_ohm_m_s": {"300 K": [0.011, 0.11, 1.1, 9.6], "600 K": [0.038, 0.08, 0.68, 6.4], "900 K": [0.48, 0.49, 0.72, 4.8]}, "conductivity_over_relaxation_time_by_axis_1e18_per_ohm_m_s": {"a": {"300 K": [0.014, 0.14, 1.4, 12], "600 K": [0.046, 0.1, 0.86, 8.0], "900 K": [0.57, 0.58, 0.88, 6.0]}, "c": {"300 K": [0.0049, 0.049, 0.48, 4.2], "600 K": [0.023, 0.039, 0.32, 3.0], "900 K": [0.31, 0.31, 0.4, 2.5]}}, "undoped_seebeck_coefficient_microvolt_per_K": {"600 K": -160, "900 K": -106}, "undoped_seebeck_coefficient_with_scattering_by_density_of_states_microvolt_per_K": {"600 K": -348, "900 K": -218}, "undoped_seebeck_coefficient_by_axis_microvolt_per_K": {"a": {"600 K": -220, "900 K": -142}, "c": {"600 K": 64, "900 K": 23}}, "undoped_conductivity_over_relaxation_time_1e18_per_ohm_m_s": {"600 K": 0.036, "900 K": 0.48}, "undoped_conductivity_over_relaxation_time_by_axis_1e18_per_ohm_m_s": {"a": {"600 K": 0.043, "900 K": 0.57}, "c": {"600 K": 0.023, "900 K": 0.31}}, "undoped_carriers_of_each_sign_per_cm3": {"600 K": 3.3e+18, "900 K": 5.8e+19}, "fermi_level_above_the_conduction_band_bottom_eV": {"300 K": [-0.16, -0.1, -0.04, 0.03], "600 K": [-0.32, -0.27, -0.16, -0.03], "900 K": [-0.33, -0.32, -0.27, -0.1]}, "conductivity_mass_in_electron_masses": {"300 K": [2.6, 2.6, 2.6, 2.9], "600 K": [4.1, 4.1, 4.1, 4.4], "900 K": [5.6, 5.6, 5.6, 5.9]}, "seebeck_mass_in_electron_masses": {"300 K": [7.1, 7.1, 7.1, 7.2], "600 K": [6.9, 6.9, 6.9, 6.8], "900 K": [6.5, 6.5, 6.5, 6.4]}, "highest_power_factor_over_relaxation_time_1e10_W_per_m_K2_s": {"300 K": 27, "600 K": 37, "900 K": 38}, "doping_at_that_power_factor_per_cm3": {"300 K": 1e+21, "600 K": 1e+21, "900 K": 1e+21}, "seebeck_coefficient_at_that_power_factor_microvolt_per_K": {"300 K": -168, "600 K": -242, "900 K": -280}, "gap_of_these_bands_eV": 0.7}, "ground_state": {"method": "r²SCAN", "program": "dft", "energy_above_hull_meV_per_atom": 0, "magnetic_order": "none"}, "notes_on_the_results": {"notes": ["The undoped crystal's own electrons and holes change the coefficient by 10 μV/K or more up to 10¹⁹ per cm³ at 600 K and up to 10²⁰ at 900 K, and the second set's often at heavier doping and lower temperature too. Those values hang on the gap, and on giving electrons and holes the same relaxation time. r²SCAN usually makes a gap too narrow. HSE06 gives these bands a gap of 1.43 eV.", "The bands have a gap of 0.70 eV, against a gap of 0.71 eV without spin–orbit coupling.", "Within 0.3 eV of their bottom, the conduction bands have minima at a point near k = (0.53, 0.01, 0.08) (6 valleys) and at the zone-boundary point k = (0.5, 0, 0.5) (3 valleys, 0.13 eV higher). Here k is in the reciprocal axes of the conventional cell. Valleys with a barrier of under 15 meV between them count as one.", "The undoped values hang on the gap, and the coefficient above all on the assumption that electrons and holes have the same relaxation time. At 300 K the gap is too wide for the sums to give them.", "The highest power factor is sought among the dopings of 10¹⁷ to 10²¹ per cm³ that give the coefficient the carriers' own sign, and leave the Fermi level within 0.5 eV of the gap. At 300, 600 and 900 K it is still rising at one of those limits."]}, "run_times": {"this_property": ["r²SCAN+SOC single point with band energies, 2 runs (10 atoms, 200 k-points): 18 s (bands at 74 k-points) and 52 s (bands at 262 k-points) on 16 vCPUs (AMD EPYC).", "BoltzTraP2, band interpolation and Boltzmann transport (10 atoms, 14 bands, 296 irreducible k-points): 10 s on 4 vCPUs (AMD EPYC).", "BoltzTraP2, band interpolation and search for valleys (10 atoms, 14 bands, 296 irreducible k-points): 3 s on 4 vCPUs (AMD EPYC).", "Together these used 20 vCPU-minutes."]}}